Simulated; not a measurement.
{"material": "P2₁/m MoTe₂(001) on P6₃/mcm Hf₅Ge₃(10-11)", "family": "joints between two conductors", "design": {"substrate": "Hf5Ge3", "film": "MoTe2 P2_1/m", "fit": 1}, "method": "One abrupt interface between two stoichiometric slabs in vacuum, at 0 K, with the film strained to the substrate. Indices are on the axes of each space group's standard setting. Each crystal was relaxed beforehand in r²SCAN+rVV10 in VASP. The learned potential PET-MAD ranked its faces and endings, and with D3 chose the arrangement, and but for magnetic metals and some other magnets set the film's thinning and inner displacements and each slab's far face, which DFT holds as they are. r²SCAN+rVV10 in our DFT code (PAW, 480 eV, dipole correction) relaxed up to 6 Å on each side of the interface, and the same atoms of each slab alone, for up to three pairs of endings. The values are those of the pair with the highest work of separation less the cost of its two cuts, which is the potential's less what the bare slabs gain in DFT.", "check_against_measurements": {"summary": "The works were compared with published values for 30 pairs. The 6 pairs of solid elements, whose values rest on estimated surface energies, were 0.27 J/m² off (root mean square), but the 24 of a metal on a carbide, nitride or boride, mostly measured as liquid drops and then raised by 28% (the median by which the solid metals' calculated surface energies exceed their liquids' measured surface tensions), were 1.3 J/m² too high on average, and their differences hardly beat predicting none (1.15 against 1.26 J/m²). The work functions of 41 faces, nearly all of elements, were 0.31 eV off, and 0.11 eV too low on average. Works between other compounds, and the distance, are unchecked. About a fifth of the library was added after this comparison: most of its magnets, ordered alloys and semimetals, every crystal of over 24 atoms, and those with Pr, Nd or a noble gas.", "properties": {"work of separation": {"bar": "missed, with an error in a change of 1.18 J/m², against a bar of 0.45 and 1.44 for predicting no change", "least_change_taken_as_resolved": "1.45 J/m²"}, "contact potential": {"bar": "missed, with an error in a change of 0.41 eV, against a bar of 0.30 and 0.82 for predicting no change", "least_change_taken_as_resolved": "0.45 eV"}}}, "warnings": ["Nothing tests how far the two crystals would react in time, or whether this interface could be grown. Other faces, endings or oxygen contents can give very different values."], "caution": "Some of these results are doubtful; see the notes after them.", "substrate": {"formula": "Hf5Ge3", "space_group": "P6_3/mcm", "lattice_lengths_A": [7.929, 7.929, 5.502], "face": "(10-11)", "cells_in_the_ending": 1, "outer_planes_before_relaxing": "Hf₂, HfGe at 0.7 Å, HfGe at 1.1 Å, HfGe at 1.5 Å", "on_the_relaxed_bare_face": "each element's outermost atom lies at a depth of 0.0 Å for Hf and 0.3 Å for Ge", "bare_work_function_eV": 3.59}, "film": {"formula": "MoTe2", "space_group": "P2_1/m", "lattice_lengths_A": [6.331, 3.497, 14.167], "face": "(001)", "cells_in_the_ending": 1, "outer_planes_before_relaxing": "Te, Te at 0.6 Å, Mo₂ at 2.1 Å", "on_the_relaxed_bare_face": "each element's outermost atom lies at a depth of 0.0 Å for Te and 1.9 Å for Mo", "note": "The lattice lengths are the unstrained crystal's, and the bare levels the strained film's.", "bare_work_function_eV": 4.71}, "fit": "6 cells of MoTe₂(001) on 2 of Hf₅Ge₃(10-11), with [1-20] along [11-2-3], in 139.5 Å² and 168 atoms; the film is strained by +3.4% and +1.6% in the plane and −3.6% along its normal", "values": {"work_of_separation_J_per_m2": 1.65, "shortest_distance_across_A": 2.83, "contact_potential_eV": 1.13}, "standard_errors": {"contact_potential_eV": 0.01}, "definitions": {"work_of_separation_J_per_m2": "The energy to part the interface into two relaxed slabs, with the film still strained.", "shortest_distance_across_A": "The shortest distance between an atom of the substrate and one of the film.", "contact_potential_eV": "The film's work function less the substrate's, on the bare faces that join.", "standard_errors": "Rough allowances for tied endings, a field in a slab, charge in r²SCAN's bands or a semimetal's gap on the k-mesh. They aren't statistical, and leave out the method's own error."}, "search": ["the learned potential PET-MAD, with D3's dispersion, relaxed 96 placings of 6 pairs of endings, and has a work of separation of 1.83 J/m² for this one", "Hf₅Ge₃ ends, before relaxing and in one cell of its face, in Hf₂, HfGe at 0.7 Å, HfGe at 1.1 Å, HfGe at 1.5 Å", "MoTe₂ ends, before relaxing and in one cell of its face, in Te, Te at 0.6 Å, Mo₂ at 2.1 Å"], "other_endings": ["in the same DFT with MoTe₂ ending in another arrangement of the same planes, which ranks 0.02 J/m² behind: contact potential +1.15 eV and work of separation 1.64 J/m², with a bare work function of 4.74 eV for MoTe₂ and Te–Hf nearest across (its joined cell's furthest atom, of Te, moved 0.44 Å)", "in the same DFT with Hf₅Ge₃ ending in Hf, HfGe at 0.6 Å, HfGe at 1.1 Å, HfGe at 1.5 Å (the cut goes through a plane of Hf₂, and leaves it partly filled, with Hf), which ranks 0.28 J/m² behind: contact potential +0.95 eV and work of separation 1.37 J/m², with a bare work function of 3.76 eV for Hf₅Ge₃ and Te–Hf nearest across (its joined cell's furthest atom, of Te, moved 0.66 Å; less sure, for a slab that may have changed form)", "another pair of endings ties with the first, in this ranking or in the potential's alone, so its values could have come first"], "bonding": "shortest distance across 2.83 Å (Te–Hf, the film's atom first); contacts within 1.17 times their covalent radii and 0.7 Å of both atoms' shortest: Te–Hf 16.5 per nm² at 2.83–3.40 Å, Te–Ge 0.7 per nm² at 2.91 Å", "structure": {"cell_A": [[-3.964, 8.799, 0.0], [-11.893, -8.799, 0.0], [0.0, 0.0, 38.4]], "symbols": "Ge Hf Hf Ge Hf Ge Hf Hf Ge Hf Hf Ge Hf Ge Hf Hf Ge Hf Hf Ge Hf Ge Hf Hf Ge Hf Hf Ge Hf Ge Hf Hf Ge Hf Hf Ge Hf Ge Hf Hf Ge Hf Hf Ge Hf Ge Hf Hf Ge Hf Hf Ge Hf Ge Hf Hf Ge Hf Hf Ge Hf Ge Hf Hf Ge Hf Hf Ge Hf Ge Hf Hf Ge Hf Hf Ge Hf Ge Hf Hf Ge Hf Hf Ge Hf Ge Hf Hf Ge Hf Hf Ge Hf Ge Hf Hf Te Te Mo Mo Te Te Te Te Mo Mo Te Te Te Te Mo Mo Te Te Te Te Mo Mo Te Te Te Te Mo Mo Te Te Te Te Mo Mo Te Te Te Te Mo Mo Te Te Te Te Mo Mo Te Te Te Te Mo Mo Te Te Te Te Mo Mo Te Te Te Te Mo Mo Te Te Te Te Mo Mo Te Te", "substrate_atoms": 96, "positions_from_the_learned_potential_A": [[-2.33, 4.54, 7.07], [-3.84, 6.89, 6.97], [-5.91, 0.5, 7.56], [-0.7, 0.72, 7.3], [-11.83, -5.37, 7.54], [-10.34, -3.08, 7.8], [-12.84, -2.31, 8.51], [-2.89, 2.0, 8.42], [-5.48, 2.74, 8.98], [-4.02, 5.12, 9.12], [-9.91, -1.0, 9.44], [-15.02, -1.06, 9.54], [-11.87, -7.16, 9.84], [-13.44, -4.83, 9.89], [-10.9, -4.13, 10.53], [-4.95, 0.28, 10.57], [-2.41, 1.05, 11.15], [-3.96, 3.38, 11.26], [-13.89, -2.79, 11.64], [-4.85, 6.02, 11.64], [-3.98, 8.68, 12.02], [-6.39, 2.21, 12.12], [-12.89, -5.85, 12.71], [-10.89, -1.43, 12.73], [-13.44, -0.69, 13.32], [-3.96, 1.65, 13.43], [-5.94, 4.29, 13.84], [-3.09, 4.3, 13.77], [-3.98, 6.94, 14.15], [-1.55, 0.49, 14.28], [-6.94, 1.23, 14.93], [-12.9, -3.16, 14.88], [-10.34, -2.45, 15.5], [-11.91, -0.11, 15.55], [-2.03, 2.57, 15.94], [-4.82, 2.53, 16.06], [-3.92, 5.16, 16.28], [-14.32, -1.21, 16.41], [-8.92, -0.47, 16.97], [-10.94, -4.99, 16.93], [-13.44, -4.16, 17.64], [-11.96, -1.84, 17.83], [-6.0, 0.84, 18.13], [-3.13, 0.87, 18.06], [-3.94, 3.53, 18.71], [-9.58, -2.99, 18.28], [-14.82, -2.23, 18.97], [-12.79, -6.43, 19.03], [-6.3, -4.26, 7.07], [-7.8, -1.9, 6.97], [-13.83, 0.5, 7.56], [-8.63, 0.72, 7.3], [-7.87, 3.43, 7.54], [-6.37, 5.72, 7.8], [-4.91, -2.31, 8.51], [-10.82, 2.0, 8.42], [-9.45, -6.06, 8.98], [-7.99, -3.68, 9.12], [-1.98, -1.0, 9.44], [-7.09, -1.06, 9.54], [-7.9, 1.64, 9.84], [-9.47, 3.96, 9.89], [-6.93, 4.67, 10.53], [-12.88, 0.28, 10.57], [-10.34, 1.05, 11.15], [-7.92, -5.42, 11.26], [-5.96, -2.79, 11.64], [-8.81, -2.77, 11.64], [-7.94, -0.12, 12.02], [-10.35, -6.59, 12.12], [-8.93, 2.95, 12.71], [-2.96, -1.43, 12.73], [-5.51, -0.69, 13.32], [-11.89, 1.65, 13.43], [-9.89, -4.5, 13.79], [-7.04, -4.49, 13.76], [-7.92, -1.85, 14.15], [-9.47, 0.49, 14.27], [-10.89, -7.57, 14.86], [-4.92, -3.16, 14.84], [-6.36, 6.37, 15.58], [-3.96, -0.14, 15.6], [-9.93, 2.59, 15.9], [-8.77, -6.25, 15.97], [-7.87, -3.63, 16.27], [-6.34, -1.25, 16.43], [-1.0, -0.42, 17.03], [-6.87, 3.95, 17.09], [-9.4, 4.69, 17.52], [-3.98, -1.78, 18.11], [-13.96, 0.97, 18.05], [-11.07, 0.83, 18.03], [-7.96, -5.41, 18.55], [-5.48, 5.94, 18.4], [-7.01, -2.2, 18.98], [-8.85, 2.05, 18.84], [-4.65, -1.77, 31.43], [-8.3, 3.33, 30.83], [-2.73, -1.9, 29.52], [-5.34, -3.3, 29.32], [-3.74, 0.27, 28.04], [-7.39, 5.37, 27.41], [-1.87, -0.08, 24.54], [-4.76, -2.27, 24.09], [-3.9, 0.09, 22.73], [-7.78, 4.4, 22.4], [-2.86, -2.04, 21.17], [-9.79, 4.41, 20.52], [-10.6, -6.17, 31.43], [-14.24, -1.07, 30.83], [-8.68, -6.3, 29.52], [-11.29, -7.7, 29.32], [-9.69, -4.13, 28.04], [-13.33, 0.97, 27.41], [-7.8, -4.3, 24.77], [-10.74, -6.63, 24.14], [-9.57, -4.39, 22.81], [-13.75, 0.06, 22.52], [-8.82, -6.45, 21.17], [-15.63, 0.14, 20.44], [-7.96, -0.31, 31.43], [-7.64, -4.0, 30.83], [-6.03, -0.43, 29.52], [-8.64, -1.83, 29.32], [-7.05, 1.74, 28.04], [-6.73, -1.96, 27.41], [-5.22, 1.39, 24.67], [-8.15, -0.82, 23.97], [-6.93, 1.46, 22.63], [-6.88, -2.97, 22.6], [-5.96, -0.56, 21.0], [-9.06, -2.58, 20.99], [-2.01, 4.09, 31.43], [-1.69, 0.4, 30.83], [-11.98, -4.83, 29.52], [-2.7, 2.57, 29.32], [-12.99, -2.66, 28.04], [-12.67, -6.36, 27.41], [-11.28, -3.04, 24.55], [-2.32, 3.54, 24.01], [-13.33, -2.81, 22.71], [-0.95, 1.46, 22.58], [-11.96, -4.91, 21.42], [-3.04, 1.77, 20.91], [-11.26, 1.16, 31.43], [-10.94, -2.54, 30.83], [-9.34, 1.03, 29.52], [-11.95, -0.36, 29.32], [-10.35, 3.21, 28.04], [-10.03, -0.5, 27.41], [-8.5, 2.84, 24.44], [-11.6, 0.8, 24.18], [-10.67, 3.14, 22.77], [-10.7, -1.27, 22.67], [-9.46, 0.96, 21.47], [-12.39, -1.37, 20.62], [-5.31, 5.56, 31.43], [-4.99, 1.86, 30.83], [-3.39, 5.43, 29.52], [-6.0, 4.04, 29.32], [-4.4, 7.61, 28.04], [-4.08, 3.9, 27.41], [-14.52, -1.46, 24.64], [-5.61, 5.14, 24.07], [-4.42, 7.37, 22.63], [-4.76, 3.05, 22.59], [-3.59, 5.14, 21.28], [-6.42, 3.05, 20.27]], "relaxed_positions_A": [[-2.33, 4.54, 7.07], [-3.84, 6.89, 6.97], [-5.91, 0.5, 7.56], [-0.7, 0.72, 7.3], [-11.83, -5.37, 7.54], [-10.34, -3.08, 7.8], [-12.84, -2.31, 8.51], [-2.89, 2.0, 8.42], [-5.48, 2.74, 8.98], [-4.02, 5.12, 9.12], [-9.91, -1.0, 9.44], [-15.02, -1.06, 9.54], [-11.87, -7.16, 9.84], [-13.44, -4.83, 9.89], [-10.9, -4.13, 10.53], [-4.95, 0.28, 10.57], [-2.41, 1.05, 11.15], [-3.96, 3.38, 11.26], [-13.89, -2.79, 11.64], [-4.85, 6.02, 11.64], [-3.98, 8.68, 12.02], [-6.39, 2.21, 12.12], [-12.89, -5.85, 12.71], [-10.89, -1.43, 12.73], [-13.44, -0.69, 13.32], [-3.96, 1.65, 13.43], [-5.95, 4.28, 13.84], [-3.1, 4.29, 13.77], [-3.98, 6.93, 14.14], [-1.55, 0.49, 14.26], [-6.93, 1.24, 14.89], [-12.91, -3.15, 14.87], [-10.35, -2.43, 15.52], [-11.92, -0.11, 15.57], [-2.02, 2.58, 15.93], [-4.81, 2.53, 16.05], [-3.9, 5.16, 16.29], [-14.33, -1.21, 16.38], [-8.95, -0.45, 16.99], [-10.93, -4.93, 16.92], [-13.43, -4.16, 17.68], [-11.96, -1.83, 17.88], [-6.01, 0.88, 18.15], [-3.14, 0.9, 18.01], [-3.94, 3.53, 18.79], [-9.59, -2.94, 18.3], [-14.87, -2.18, 18.95], [-12.77, -6.49, 19.0], [-6.3, -4.26, 7.07], [-7.8, -1.9, 6.97], [-13.83, 0.5, 7.56], [-8.63, 0.72, 7.3], [-7.87, 3.43, 7.54], [-6.37, 5.72, 7.8], [-4.91, -2.31, 8.51], [-10.82, 2.0, 8.42], [-9.45, -6.06, 8.98], [-7.99, -3.68, 9.12], [-1.98, -1.0, 9.44], [-7.09, -1.06, 9.54], [-7.9, 1.64, 9.84], [-9.47, 3.96, 9.89], [-6.93, 4.67, 10.53], [-12.88, 0.28, 10.57], [-10.34, 1.05, 11.15], [-7.92, -5.42, 11.26], [-5.96, -2.79, 11.64], [-8.81, -2.77, 11.64], [-7.94, -0.12, 12.02], [-10.35, -6.59, 12.12], [-8.93, 2.95, 12.71], [-2.96, -1.43, 12.73], [-5.51, -0.69, 13.32], [-11.89, 1.65, 13.43], [-9.89, -4.51, 13.8], [-7.05, -4.49, 13.77], [-7.92, -1.85, 14.16], [-9.47, 0.49, 14.27], [-10.89, -7.56, 14.83], [-4.94, -3.15, 14.87], [-6.38, 6.35, 15.56], [-3.96, -0.13, 15.6], [-9.93, 2.6, 15.9], [-8.78, -6.25, 15.97], [-7.88, -3.63, 16.31], [-6.36, -1.23, 16.44], [-1.03, -0.44, 16.97], [-6.89, 3.91, 17.08], [-9.42, 4.68, 17.57], [-3.96, -1.79, 18.1], [-14.03, 0.96, 18.01], [-11.11, 0.87, 18.03], [-8.02, -5.4, 18.63], [-5.49, 5.9, 18.37], [-7.03, -2.16, 19.0], [-8.9, 2.1, 18.91], [-4.65, -1.81, 31.52], [-8.29, 3.3, 30.92], [-2.72, -1.93, 29.6], [-5.34, -3.33, 29.41], [-3.74, 0.24, 28.13], [-7.38, 5.33, 27.5], [-1.85, -0.01, 24.65], [-4.72, -2.21, 24.11], [-3.76, 0.1, 22.73], [-7.81, 4.39, 22.44], [-2.94, -2.06, 21.09], [-9.87, 4.47, 20.61], [-10.59, -6.21, 31.52], [-14.24, -1.1, 30.92], [-8.67, -6.33, 29.6], [-11.28, -7.73, 29.41], [-9.68, -4.16, 28.13], [-13.33, 0.93, 27.5], [-7.79, -4.36, 24.88], [-10.73, -6.66, 24.21], [-9.66, -4.34, 22.92], [-13.71, -0.01, 22.59], [-8.77, -6.44, 21.31], [-15.48, 0.16, 20.5], [-7.95, -0.34, 31.52], [-7.63, -4.04, 30.92], [-6.03, -0.47, 29.6], [-8.64, -1.86, 29.41], [-7.04, 1.71, 28.13], [-6.72, -2.0, 27.5], [-5.17, 1.44, 24.64], [-8.09, -0.79, 24.08], [-6.93, 1.49, 22.65], [-6.87, -3.0, 22.78], [-5.91, -0.41, 20.94], [-8.96, -2.57, 21.12], [-2.0, 4.06, 31.52], [-1.68, 0.36, 30.92], [-11.97, -4.86, 29.6], [-2.69, 2.54, 29.41], [-12.99, -2.69, 28.13], [-12.67, -6.4, 27.5], [-11.14, -2.97, 24.81], [-2.2, 3.52, 24.08], [-12.89, -2.97, 22.81], [-0.9, 1.45, 22.61], [-11.89, -4.99, 21.31], [-2.99, 1.82, 20.94], [-11.25, 1.12, 31.52], [-10.93, -2.57, 30.92], [-9.33, 1.0, 29.6], [-11.94, -0.4, 29.41], [-10.35, 3.17, 28.13], [-10.02, -0.53, 27.5], [-8.46, 2.82, 24.51], [-11.56, 0.77, 24.26], [-10.64, 3.11, 22.85], [-10.63, -1.29, 22.78], [-9.43, 0.96, 21.49], [-12.31, -1.38, 20.69], [-5.31, 5.52, 31.52], [-4.99, 1.83, 30.92], [-3.38, 5.4, 29.6], [-6.0, 4.0, 29.41], [-4.4, 7.57, 28.13], [-4.08, 3.87, 27.5], [-14.58, -1.66, 24.48], [-5.64, 5.19, 24.06], [-4.72, 7.49, 22.58], [-4.68, 3.11, 22.6], [-3.42, 5.3, 21.42], [-6.42, 3.05, 20.34]], "largest_force_eV_per_A": 0.062}, "notes_on_the_results": {"warnings": ["MoTe₂ has few states at its Fermi level, which its faces, strain or doping can therefore move, and it's calculated without spin–orbit coupling.", "In the joined cell, through much of the slab of MoTe₂, some distances between neighbours have changed by about 0.4 Å beyond any strain, so it may no longer have the structure that is named."]}, "run_times": ["structure search with the learned potential PET-MAD and D3 (168 atoms): 458 s on 16 vCPUs (AMD EPYC).", "r²SCAN+rVV10 relaxation of a slab in our DFT code, 7 runs (72 to 168 atoms): 107 to 2,869 s each on 16 vCPUs (AMD EPYC, Intel Xeon).", "r²SCAN+rVV10 single point of a slab in our DFT code, 3 runs (168 atoms): 575 to 1,133 s each on 60 vCPUs (Intel Xeon).", "r²SCAN+rVV10 single point of a slab in our DFT code, 4 runs (72 to 96 atoms): 93 to 519 s each on 16 vCPUs (AMD EPYC, Intel Xeon)."]}